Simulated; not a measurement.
{"material": "amorphous SiO₂/largely crystalline HfO₂ with an oxide layer of 50% Dy and 50% Mg", "family": "dipole layers between amorphous silica and largely crystalline hafnia", "design": {"dopant": "Mg", "codopant": "Dy", "share": 50}, "added_cations_1e14_per_cm2": {"Dy": 3.63, "Mg": 3.63}, "method": "Learned potentials made this structure. NEP89 quenched the two films, and PET-MAD relaxed them, and then, with every mass set to 25 u, melted the middle of the stack at 5000 K, held it at 3200 K for 4.5 ps, cooled it to 1400 K in 9 ps and then to 100 K, and relaxed it. r²SCAN in our DFT code at 500 eV (PAW, Γ point, dipole correction) then relaxed it for up to 12 steps, towards 0.12 eV/Å. Atoms tagged 0 stayed where the potentials put them, and those tagged 2 moved as one body. The undoped stacks' and crystalline oxides' values were calculated beforehand in our DFT code, with the same PAW files. A threshold shift is the vacuum step of a blank, which is the same stack with a layer of HfO₂, less this stack's. The learned potential is poor for open 4f shells, so it melted Y in place of Dy, and only the DFT relaxation tells the two apart. There Dy is trivalent, with its 4f electrons held in the core, so their levels are left out of the gap.", "check_against_measurements": "This method missed its check: for six elements, differences between mean shifts were 0.32 V off, where 0.25 was allowed and predicting no change gives 0.44. That supports a large change's direction, and not its size. The other quantities are unchecked. Measured with Dy alone, in other stacks: about −0.25 V from a 1 nm cap, of which an unknown share reached the interface (Van Elshocht et al., Journal of Vacuum Science and Technology B 27, 209, 2009).", "limits": "There is no silicon channel, gate metal or fixed charge, and the layer was put at the interface by hand. The potentials have no explicit long-range electrostatics. PET-MAD's energies favour large dipoles more than r²SCAN's do, so it probably exaggerates differences between layers. The slab's free faces can set its gap. The melt's height is fixed by an assumed volume for each oxide, which the added thickness mostly repeats.", "note": "This is one small glass. Its step scatters from glass to glass by 0.6 to 1.2 V, depending on the layer, so only the mean of many is a prediction. A state's shares are as our DFT code divides it among the atoms, and another division would give other shares.", "caution": "Some of these results are doubtful; see the notes after them.", "zero_of_the_shifts": "The blank only adds HfO₂ to HfO₂, which should shift nothing, yet its vacuum step lies 0.26 ± 0.05 V from that of the stack with no layer, for an unknown cause. So the zero of these shifts is unsure by about that much, and those from the blank were mostly more negative than the measured ones.", "threshold_shift_of_all_cells_V": {"mean": -0.388, "standard_error": 0.078, "cells": 128, "mean_from_the_stack_with_no_layer": -0.124}, "r2SCAN": {"vacuum_step_hafnia_less_silica_eV": -1.975, "slab_gap_eV": 3.762, "highest_filled_state_shares": {"O": 0.94, "Si": 0.04, "Hf": 0.0, "Mg": 0.02, "Dy": 0.0}, "lowest_empty_state_shares": {"O": 0.39, "Si": 0.0, "Hf": 0.61, "Mg": 0.0, "Dy": 0.0}, "threshold_shift_V": 0.547, "largest_force_left_eV_per_angstrom": 0.096, "dopants": {"Dy": {"effective_coordination_number": 5.17, "oxygen_bond_angstrom": 2.295, "share_of_its_oxygens_on_Si": 0.61, "share_of_its_oxygens_on_Hf": 0.39}, "Mg": {"effective_coordination_number": 4.05, "oxygen_bond_angstrom": 2.014, "share_of_its_oxygens_on_Si": 0.69, "share_of_its_oxygens_on_Hf": 0.31}}, "Si_O_Si_bridges": 40, "oxygens_on_one_Si": 16, "O_O_bonds": 0}, "structure_from_the_learned_potentials": {"cell_angstrom": [10.5, 10.5, 29.0], "elements": "O Si Si Si O O O Si O O O Si Si O Si O Si Si Si O Si O O Si O O O Si Si O O O O O Si O O Si O O Si O O O O Si O O Si O O O O Si O Si O O O Si Si O O Si O O O O O O O O O O O O O O O Hf O O O Hf O O O Hf O O Hf O Hf O O O O Hf O O O Hf O O Hf O O Hf Hf Hf O O O Hf O Hf O O O O O Hf Hf Hf Hf O O O Hf Hf O O Hf O O O Hf Hf Hf O Hf O O O O Mg O Dy O Dy O Mg O O O Mg O Dy Mg Dy O O", "tags": "001111000001101110010001101001100011101001111100110101001111100011011110122121111112121212212111211222211221211221212212121221111222122211212221111111111111111111", "positions_angstrom": [[3.377, 3.662, 6.139], [4.443, 4.417, 7.123], [7.16, 6.509, 9.305], [1.346, 0.849, 14.651], [0.425, 5.363, 11.684], [2.449, 6.801, 12.05], [4.053, 10.207, 8.587], [3.452, 9.07, 7.584], [10.32, 10.194, 5.952], [0.429, 7.787, 7.236], [9.6, 4.135, 7.45], [3.963, 0.431, 12.903], [4.604, 0.426, 9.998], [0.727, 4.237, 5.495], [6.795, 3.301, 16.34], [4.959, 1.694, 13.218], [0.902, 6.884, 11.498], [1.226, 7.245, 8.584], [0.24, 4.218, 8.569], [5.08, 6.664, 12.34], [5.361, 7.169, 7.067], [0.87, 9.965, 8.407], [9.397, 2.346, 5.462], [8.622, 7.76, 11.559], [0.516, 1.089, 10.445], [4.699, 8.564, 6.68], [8.047, 1.039, 12.044], [9.644, 3.925, 5.863], [10.428, 0.563, 9.082], [3.502, 4.965, 13.678], [8.873, 10.475, 9.613], [4.219, 6.012, 7.0], [7.773, 5.666, 8.094], [6.551, 6.678, 6.075], [0.586, 3.753, 11.263], [4.287, 2.023, 10.089], [10.106, 3.736, 9.945], [0.819, 9.331, 6.907], [3.3, 6.743, 17.815], [2.749, 7.837, 8.422], [1.814, 3.294, 6.342], [8.417, 7.303, 10.004], [1.784, 10.336, 15.88], [1.091, 2.292, 15.366], [6.598, 4.644, 13.176], [3.718, 5.753, 12.283], [6.019, 4.172, 6.73], [0.948, 5.666, 8.68], [7.74, 0.057, 10.791], [6.223, 0.174, 10.151], [9.992, 1.498, 7.829], [10.149, 7.736, 12.236], [1.41, 1.772, 5.931], [3.613, 3.493, 10.107], [2.364, 9.515, 6.456], [7.235, 5.285, 6.585], [3.853, 10.414, 11.354], [2.068, 3.496, 10.602], [0.845, 7.672, 10.098], [0.79, 3.75, 15.974], [6.448, 5.816, 12.092], [4.112, 3.984, 8.647], [5.928, 7.349, 8.595], [10.37, 1.303, 6.248], [6.61, 5.558, 10.498], [0.1, 2.967, 12.527], [1.483, 3.366, 7.94], [7.824, 9.132, 11.693], [6.9, 9.739, 18.126], [5.447, 4.226, 16.219], [4.153, 4.626, 11.172], [8.346, 4.826, 5.468], [0.145, 4.752, 14.876], [3.44, 5.268, 21.721], [10.438, 0.017, 21.718], [8.616, 1.381, 19.718], [6.938, 7.795, 21.531], [6.631, 4.581, 18.657], [3.829, 4.387, 18.563], [3.463, 8.043, 19.402], [5.216, 6.751, 19.7], [1.644, 1.324, 19.828], [3.478, 9.373, 17.725], [10.439, 3.794, 23.107], [10.447, 1.175, 17.843], [8.687, 2.5, 23.478], [8.889, 3.905, 19.49], [1.689, 1.13, 22.0], [3.316, 1.423, 17.886], [5.188, 7.752, 23.486], [3.44, 3.792, 23.103], [8.332, 9.857, 15.945], [5.19, 1.129, 22.001], [10.481, 6.369, 18.004], [1.656, 9.142, 19.5], [6.893, 2.116, 17.519], [3.437, 2.541, 21.517], [8.827, 10.381, 17.861], [5.246, 1.721, 19.724], [1.693, 4.94, 23.537], [3.439, 0.014, 21.715], [8.689, 6.386, 22.018], [1.688, 2.5, 23.471], [6.862, 2.529, 14.933], [1.855, 5.315, 18.251], [8.689, 10.197, 23.534], [10.44, 5.27, 21.725], [6.902, 8.175, 19.478], [10.438, 9.049, 23.113], [1.696, 0.037, 18.002], [1.742, 6.634, 19.906], [5.189, 2.499, 23.473], [10.431, 2.545, 21.52], [8.629, 5.418, 18.181], [5.189, 4.939, 23.536], [10.475, 7.902, 19.374], [10.43, 7.796, 21.532], [8.686, 7.754, 23.493], [8.718, 7.165, 15.24], [6.938, 2.543, 21.518], [7.21, 6.946, 17.838], [8.688, 1.133, 22.003], [7.08, 2.814, 19.45], [5.191, 6.381, 22.014], [6.94, 3.792, 23.106], [8.83, 9.116, 19.498], [5.082, 9.302, 19.664], [8.058, 4.384, 16.387], [5.075, 0.189, 18.002], [3.439, 9.048, 23.11], [6.941, 5.268, 21.723], [1.69, 10.195, 23.532], [10.444, 2.592, 19.306], [5.188, 10.195, 23.532], [1.686, 7.753, 23.485], [8.691, 4.941, 23.538], [5.204, 5.799, 17.629], [3.327, 2.696, 19.428], [6.939, 9.047, 23.112], [1.57, 3.836, 19.598], [1.689, 6.382, 22.015], [6.94, 0.015, 21.718], [3.437, 7.793, 21.529], [8.678, 6.626, 19.908], [7.833, 6.663, 12.501], [5.133, 3.58, 14.021], [0.095, 3.792, 17.472], [3.749, 8.703, 15.515], [2.159, 4.601, 16.324], [8.604, 5.267, 14.32], [10.478, 9.116, 17.547], [7.191, 8.093, 16.179], [4.658, 9.698, 13.714], [5.354, 10.435, 16.082], [2.515, 0.851, 13.531], [1.998, 5.744, 14.692], [5.328, 7.274, 16.149], [6.598, 0.507, 14.262], [10.069, 1.164, 12.178], [10.371, 8.688, 15.24], [0.039, 0.173, 13.968], [1.807, 7.635, 15.024]]}, "structure_after_r2SCAN": {"cell_angstrom": [10.5, 10.5, 29.0], "elements": "O Si Si Si O O O Si O O O Si Si O Si O Si Si Si O Si O O Si O O O Si Si O O O O O Si O O Si O O Si O O O O Si O O Si O O O O Si O Si O O O Si Si O O Si O O O O O O O O O O O O O O O Hf O O O Hf O O O Hf O O Hf O Hf O O O O Hf O O O Hf O O Hf O O Hf Hf Hf O O O Hf O Hf O O O O O Hf Hf Hf Hf O O O Hf Hf O O Hf O O O Hf Hf Hf O Hf O O O O Mg O Dy O Dy O Mg O O O Mg O Dy Mg Dy O O", "tags": "001111000001101110010001101001100011101001111100110101001111100011011110122121111112121212212111211222211221211221212212121221111222122211212221111111111111111111", "positions_angstrom": [[3.377, 3.662, 6.139], [4.443, 4.417, 7.123], [7.176, 6.532, 9.285], [1.554, 0.618, 14.422], [0.305, 5.369, 11.736], [2.482, 6.626, 11.937], [4.053, 10.207, 8.587], [3.452, 9.07, 7.584], [10.32, 10.194, 5.952], [0.429, 7.787, 7.236], [9.6, 4.135, 7.45], [4.134, 0.289, 12.771], [4.651, 0.416, 9.935], [0.727, 4.237, 5.495], [7.205, 3.029, 15.978], [5.172, 1.51, 13.075], [0.918, 6.852, 11.484], [1.226, 7.245, 8.584], [0.24, 4.218, 8.569], [5.142, 6.597, 12.329], [5.361, 7.169, 7.067], [0.87, 9.965, 8.407], [9.397, 2.346, 5.462], [8.646, 7.774, 11.536], [0.522, 1.141, 10.423], [4.699, 8.564, 6.68], [8.121, 1.024, 11.958], [9.644, 3.925, 5.863], [10.428, 0.563, 9.082], [3.675, 4.797, 13.567], [8.921, 10.411, 9.581], [4.219, 6.012, 7.0], [7.773, 5.666, 8.094], [6.551, 6.678, 6.075], [0.543, 3.76, 11.255], [4.232, 1.984, 10.084], [10.087, 3.752, 9.938], [0.819, 9.331, 6.907], [3.667, 6.46, 17.445], [2.749, 7.837, 8.422], [1.814, 3.294, 6.342], [8.431, 7.354, 9.973], [2.085, 10.09, 15.57], [1.232, 2.033, 15.133], [6.762, 4.525, 13.014], [3.805, 5.654, 12.214], [6.019, 4.172, 6.73], [0.948, 5.666, 8.68], [7.775, 0.051, 10.723], [6.285, 0.227, 10.061], [9.992, 1.498, 7.829], [10.187, 7.763, 12.218], [1.41, 1.772, 5.931], [3.6, 3.466, 10.085], [2.364, 9.515, 6.456], [7.235, 5.285, 6.585], [3.966, 10.27, 11.239], [2.059, 3.55, 10.665], [0.849, 7.664, 10.101], [1.035, 3.488, 15.743], [6.527, 5.774, 12.053], [4.112, 3.984, 8.647], [5.928, 7.349, 8.595], [10.37, 1.303, 6.248], [6.66, 5.556, 10.458], [-0.081, 3.014, 12.497], [1.483, 3.366, 7.94], [7.816, 9.143, 11.694], [7.259, 9.582, 17.928], [5.793, 3.874, 15.919], [4.248, 4.569, 11.091], [8.346, 4.826, 5.468], [0.468, 4.553, 14.688], [3.812, 4.995, 21.36], [10.81, -0.256, 21.357], [8.988, 1.116, 19.403], [7.31, 7.522, 21.17], [7.025, 4.31, 18.295], [4.216, 4.124, 18.267], [3.819, 7.757, 19.048], [5.587, 6.465, 19.337], [2.009, 1.041, 19.478], [3.808, 9.088, 17.395], [10.811, 3.521, 22.746], [10.789, 0.893, 17.524], [9.059, 2.227, 23.117], [9.234, 3.642, 19.197], [2.061, 0.858, 21.64], [3.657, 1.147, 17.529], [5.56, 7.48, 23.125], [3.812, 3.52, 22.743], [8.634, 9.489, 15.644], [5.562, 0.857, 21.64], [10.882, 6.089, 17.665], [2.01, 8.858, 19.168], [7.38, 1.868, 17.165], [3.809, 2.269, 21.156], [9.165, 10.102, 17.507], [5.611, 1.45, 19.358], [2.065, 4.668, 23.177], [3.811, -0.258, 21.354], [9.061, 6.113, 21.657], [2.06, 2.227, 23.11], [7.276, 2.254, 14.58], [2.245, 5.052, 17.966], [9.061, 9.924, 23.174], [10.812, 4.997, 21.364], [7.281, 7.907, 19.119], [10.81, 8.777, 22.752], [2.031, -0.243, 17.678], [2.128, 6.365, 19.572], [5.561, 2.226, 23.112], [10.803, 2.272, 21.159], [9.029, 5.112, 17.815], [5.561, 4.666, 23.175], [10.828, 7.631, 19.01], [10.802, 7.524, 21.171], [9.058, 7.481, 23.132], [9.148, 6.796, 14.9], [7.31, 2.27, 21.157], [7.602, 6.69, 17.481], [9.06, 0.86, 21.642], [7.459, 2.544, 19.096], [5.563, 6.109, 21.653], [7.312, 3.519, 22.745], [9.202, 8.842, 19.151], [5.416, 9.0, 19.331], [8.404, 4.166, 15.987], [5.407, -0.102, 17.697], [3.811, 8.776, 22.749], [7.313, 4.996, 21.362], [2.062, 9.922, 23.171], [10.778, 2.312, 18.976], [5.56, 9.922, 23.172], [2.058, 7.481, 23.124], [9.063, 4.668, 23.178], [5.588, 5.5, 17.297], [3.691, 2.412, 19.063], [7.311, 8.775, 22.751], [1.933, 3.538, 19.239], [2.061, 6.11, 21.654], [7.312, -0.258, 21.357], [3.809, 7.52, 21.168], [9.058, 6.351, 19.544], [7.871, 6.666, 12.454], [5.364, 3.386, 13.848], [0.273, 3.531, 17.194], [4.073, 8.375, 15.258], [2.459, 4.223, 16.106], [8.993, 4.916, 13.856], [10.826, 8.833, 17.205], [7.583, 7.665, 15.737], [4.804, 9.523, 13.524], [5.74, 10.129, 15.814], [2.686, 0.787, 13.296], [2.222, 5.522, 14.602], [5.69, 6.939, 15.789], [6.855, 0.249, 13.975], [10.113, 1.13, 12.151], [10.65, 8.407, 14.909], [0.239, -0.026, 13.733], [2.113, 7.406, 14.789]]}, "notes_on_the_results": {"known_limit": "Where our DFT code holds a lanthanide's 4f shell in the core, it uses pslibrary's PAW files with an added f projector. That projector was set by agreement with VASP, so a repeat in VASP isn't wholly independent. "}, "run_times": ["melt and quench of 2 cells with the learned potential PET-MAD, 64 runs (162 atoms): 2,444 to 7,464 s each on 4 vCPUs (AMD EPYC, Intel Xeon).", "r²SCAN relaxation in our DFT code, 128 runs (162 atoms): 111 to 1,557 s each on 16 vCPUs (AMD EPYC, Intel Xeon).", "HSE06 single point in our DFT code, 4 runs (162 atoms): 434 to 1,188 s each on 16 vCPUs (AMD EPYC, Intel Xeon)."]}